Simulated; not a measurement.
{"formula": "TbMnO3", "space_group": "Pnma", "property": "band gap", "method": {"name": "HSE06, without phonons or spin–orbit coupling", "program": "our DFT code", "known_error": "In our tests on 44 magnetic insulators of 3d metals, HSE06 missed the measured gap, mostly an edge of absorption, by 0.7 eV on average, and was usually too wide."}, "notes": ["HSE06's band edges were sought on its k-mesh, at points where the ground state's bands lie at or near their edges, and where its own levels pointed to a narrower gap. So a place that symmetry doesn't fix is usually taken from those bands, and is only rough.", "Real 4f levels can lie within the gap, and absorb light below it.", "HSE06 can hold up moments and open a false gap in a compound that is really a metal, as many with one d electron or a mixed valence are.", "Coordinates of k are in the reciprocal axes of the conventional cell.", "The remaining notes are on the crystal's structure and ground state.", "Tb is calculated as trivalent, with its 4f electrons held in the core, so their moment and levels are left out. Its PAW file is pslibrary's, regenerated with an added f projector that was set by agreement with VASP.", "r²SCAN+U can choose the wrong magnetic order, or give one to a crystal that really has none."], "values": {"band_gap_eV": 1.89, "gap_type": "direct", "valence_top_at": "near k = (0, 0, 0.18)", "conduction_bottom_at": "near k = (0, 0, 0.18)", "least_direct_gap_eV": 1.89, "sizes_of_the_largest_moments_within_atomic_spheres_μB": {"Mn": 3.33}}, "measured": ["Measured: ordered moment 3.95 μB (for Mn, the largest moment in an elliptical cycloid, at 12 K, by neutron diffraction, on a powder).", "Measured: ordered moment 3.9 μB (single crystal, for Mn, 15 K, neutron diffraction).", "Measured: smallest direct gap 1.7 eV (single crystal, 295 K, ellipsometry)."], "structure": {"cell": {"a": 5.844, "b": 7.405, "c": 5.286}, "sites": [["Tb", "4c", 0.0831, 0.25, 0.4817], ["Mn", "4a", 0, 0, 0], ["O", "4c", 0.4632, 0.25, 0.6119], ["O", "8d", 0.1743, 0.5534, 0.7029]], "relaxed_in": "r²SCAN+U (U = 1.7 eV on Mn)", "starting_structure": "a measured one from the Crystallography Open Database"}, "ground_state": {"method": "r²SCAN+U", "program": "our DFT code", "energy_above_hull_meV_per_atom": 0, "band_gap_eV": 0.51, "magnetic_order_without_4f_moments": "ferromagnetic"}, "notes_on_the_results": {"notes": ["Both edges belong to the majority spin.", "The remaining notes are on the crystal's structure and ground state.", "Tb's filled 4f level can really lie above the anions' bands, and narrow the gap greatly. Tb₂O₃'s measured optical gap is 3.8 eV (quoted by Gillen et al., arXiv:1208.0503), while in our test HSE06 gave 5.1 with Tb's 4f shell frozen.", "The gap depends on the magnetic order: on the k-points of the final runs in r²SCAN+U, an order with opposed spins at +4.1 meV per Mn has a gap about 0.9 eV wider than the given order's."]}, "run_times": {"this_property": ["Our DFT code, HSE06 single point with band energies (20 atoms, 36 k-points, bands at 7 k-points, spin-polarised): 6.8 min on 16 vCPUs (AMD EPYC)."]}}